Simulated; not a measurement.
{"reaction": "Mo(NEtMe)4 → MoH(NEtMe)3 + MeN=CHMe", "what": "β-Hydride elimination from NEtMe in tetrakis(ethylmethylamido)molybdenum, in the gas", "ligands": {"NEtMe": "ethylmethylamido"}, "about": "Each species is calculated as one uncharged molecule in vacuum, in its lowest form found, whatever its form in a real solid, liquid or vapour. Molecules are chosen to fill series, and some have never been made.", "series": ["β-Hydride elimination from NEtMe in M(NEtMe)4, in the gas", "β-Hydride elimination from X in MoX4, in the gas"], "method": {"program": "The DFT code, in Gaussian basis sets, with all electrons and scalar relativity (X2C).", "structures": "Shapes, conformers and spins were searched with the learned potential OrbMol-v2. The lowest few of each spin were then relaxed in PBE0-D3(BJ), which also gave the harmonic vibrations. That used x2c-TZVPPall on C and H, and the energies' basis on other atoms.", "energies": "Single points on those structures, each with a search for lower electronic states, in x2c-TZVPPall (quadruple zeta from K on) with added diffuse functions, and with no counterpoise correction. Open shells are unrestricted, and so is a singlet where that lowers it. Each species has the spin that is lowest in ωB97M-V, which is the main method. ωB97M(2) is a double hybrid. Its second-order term can fail badly for a partly filled d shell, above all in the first row.", "thermal_terms": "An ideal gas at 1 bar, of rigid rotors with PBE0-D3(BJ)'s unscaled harmonic vibrations. The entropy of modes under about 100 cm⁻¹ is damped by Grimme's formula. Only one conformer counts, so entropies and free energies of floppy molecules are rough. All the methods share these terms, and the spin–orbit shift.", "charges_and_bond_orders": "Intrinsic charges and spin populations come from the DFT code's own form of intrinsic atomic orbitals, and bond orders are Wiberg–Mayer indices in similar orbitals.", "spin_orbit_coupling": "Its shift is that of self-consistent two-component PBE0, in a triple-zeta basis with spin–orbit core potentials on heavy atoms. A light degenerate radical has its first-order lowering instead, and a free F, Cl or Br atom has its hydride's shift plus that lowering (an atom's from the DFT code's built-in PBE atom)."}, "check_against_measurements": "This kind of step is unchecked, as the check had no such case. On 16 measured enthalpies of reductive elimination (of H2, CH4, SiH4 or a halogen, mostly from groups 13 and 14), ωB97M-V is off by a mean of 11 kJ/mol (3.7%), and passes the marks that were set beforehand.", "check_of_the_search": "Of 139 random reactions that were searched again, with 2.5 times the effort and other random starts, 0 of 263 species and 2 of 32 saddles came out over 4 kJ/mol lower. The largest fall in a barrier was 41 kJ/mol (13%). The reaction enthalpies moved by a mean of 0.1 kJ/mol (0.04%). That leaves out 1 whose repeat hadn't ended.", "doubts": ["Some of these results are doubtful; see the notes after them."], "products_less_reactants": {"enthalpy_at_298_K_kJ_per_mol": {"ωB97M-V": 151.6, "PBE0-D3(BJ)": 154.6, "r²SCAN-D4": 142.8, "ωB97M(2)": 172.6}, "agreement": "The 4 values agree on its sign. They span 30 kJ/mol, or 20% of ωB97M-V's.", "its_parts_kJ_per_mol": {"ωB97M-V electronic energy": 171.4, "spin–orbit shift": 0.1, "PBE0-D3(BJ) zero-point energy": -21.6, "heating to 298 K": 1.6}, "PBE0-D3(BJ)_entropy_at_298_K_J_per_mol_K": 215, "ωB97M-V_Gibbs_energy_at_1_bar_kJ_per_mol": {"298 K": 87, "500 K": 41, "700 K": -5}, "D3(BJ)_dispersion's_part_of_PBE0's_value_kJ_per_mol": 27.2}, "barrier": {"path": "One step, in the reactant's spin, in which a hydrogen moves from the ligand's β carbon to the centre, through a four-membered ring. No other mechanism was searched, and one may be faster. No saddle in the product's spin was searched, nor the crossing to it, so the real rate may be higher or lower by powers of ten.", "search": "It's the lowest found in 48 tries with the learned potential OrbMol-v2, refined in PBE0-D3(BJ). Only the potential's own saddle, which lies close by, was followed downhill to both sides.", "check_against_measurements": "This reaction counts as unchecked, as the check had too few cases like it. A check on 9 measured activation energies (of β-hydride elimination from alkyls of B, Al and Ga, and of the decay of SiH4, Si2H6 and GeH4) missed its marks, as only 5 gave a saddle in PBE0. With ωB97M-V added for such saddles, 9 of the same cases give one, and ωB97M-V is off by a mean of 10 kJ/mol (6.3%), and most on Si2H6, whose saddle lies under its products. Its changes between like molecules are 83% off, and too few are clear for a verdict.", "notes": ["The saddle is a singlet, and leads to products of that spin or to their complex. Reaching the triplet product needs a change of spin, and a saddle in that spin may lie lower.", "In enthalpy the saddle lies below the separate products, so parting those takes more than this barrier."], "from_the_separate_reactants_to_the_saddle_without_tunnelling": {"enthalpy_at_298_K_kJ_per_mol": {"ωB97M-V": 115.8, "PBE0-D3(BJ)": 107.3, "r²SCAN-D4": 79.2, "ωB97M(2)": 96.8}, "agreement": "The 4 values agree on its sign. They span 37 kJ/mol, or 32% of ωB97M-V's.", "its_parts_kJ_per_mol": {"ωB97M-V electronic energy": 128.2, "spin–orbit shift": 0.2, "PBE0-D3(BJ) zero-point energy": -9.7, "heating to 298 K": -2.8}, "PBE0-D3(BJ)_entropy_at_298_K_J_per_mol_K": -12, "ωB97M-V_Gibbs_energy_at_1_bar_kJ_per_mol": {"298 K": 119, "500 K": 120, "700 K": 120}, "D3(BJ)_dispersion's_part_of_PBE0's_value_kJ_per_mol": -4.9}, "saddle_in_PBE0-D3(BJ)": {"imaginary_wavenumber_cm⁻¹": 606, "breaking": [{"bond": "C–H", "length_Å": 1.678, "order": 0.33}, {"bond": "Mo–N", "length_Å": 1.961, "order": 0.85}], "forming": [{"bond": "Mo–H", "length_Å": 1.719, "order": 0.51}], "moving_hydrogen's_intrinsic_charge_e": -0.08, "centre's_intrinsic_charge_e": 1.14, "atoms_Å": "Mo 0.000 0.000 0.000; C 1.998 -3.225 0.567; C 1.684 -1.929 1.299; N 1.732 -0.758 0.444; C 3.053 -0.279 0.162; H 2.997 -3.206 0.128; H 1.274 -3.385 -0.232; H 1.950 -4.074 1.252; H 2.377 -1.790 2.142; H 0.687 -2.005 1.745; H 3.679 -1.050 -0.306; H 3.004 0.570 -0.518; H 3.565 0.048 1.079; C 0.872 1.439 2.785; C -0.131 1.393 1.663; N -1.039 0.336 1.629; C -2.442 0.543 1.858; H 1.671 2.152 2.571; H 1.320 0.457 2.939; H 0.387 1.741 3.718; H -0.553 2.379 1.426; H 0.902 1.423 0.341; H -3.028 -0.272 1.432; H -2.663 0.590 2.931; H -2.789 1.483 1.405; C 0.500 -1.632 -2.831; C -0.662 -2.231 -2.065; N -0.880 -1.644 -0.762; C -1.851 -2.420 -0.033; H 1.429 -1.731 -2.266; H 0.627 -2.146 -3.786; H 0.343 -0.573 -3.035; H -0.490 -3.314 -1.948; H -1.581 -2.153 -2.672; H -1.560 -3.480 0.011; H -1.948 -2.061 0.990; H -2.847 -2.389 -0.505; C 1.063 2.329 -2.932; C 0.111 2.519 -1.762; N -0.540 1.287 -1.358; C -1.771 1.079 -2.105; H 0.550 1.916 -3.803; H 1.510 3.281 -3.228; H 1.866 1.643 -2.656; H -0.653 3.261 -2.032; H 0.664 2.919 -0.911; H -2.485 1.890 -1.913; H -2.239 0.137 -1.828; H -1.581 1.061 -3.186"}}, "rates": {"method": "Transition-state theory for this one path, with no tunnelling or recrossing. It's capped where the step or its reverse would outrun the collisions of hard spheres 5 Å across. No saddle in the product's spin was searched, nor the crossing to it, so the real rate may be higher or lower by powers of ten. It's the forward rate alone, in the high-pressure limit, so a small molecule at a reactor's pressure can be far slower, and a surface far faster. The rates aren't checked against measurements, and an error of 10 kJ/mol changes one 8-fold at 300 °C. The methods share their entropies, whose error can be tenfold too, and isn't in the spread.", "200 °C": {"log10_of_the_rate_per_s": {"ωB97M-V": -0.3, "PBE0-D3(BJ)": 0.7, "r²SCAN-D4": 3.8, "ωB97M(2)": 1.8}, "spread_across_methods_in_powers_of_ten": 4.0, "in_ωB97M-V": {"set_by": "the saddle", "ΔH_kJ_per_mol": 115, "log10_of_the_prefactor_of_exp(−ΔH/RT)_per_s": 12.4}}, "300 °C": {"log10_of_the_rate_per_s": {"ωB97M-V": 2.1, "PBE0-D3(BJ)": 2.9, "r²SCAN-D4": 5.5, "ωB97M(2)": 3.9}, "spread_across_methods_in_powers_of_ten": 3.3, "in_ωB97M-V": {"set_by": "the saddle", "ΔH_kJ_per_mol": 115, "log10_of_the_prefactor_of_exp(−ΔH/RT)_per_s": 12.6}}, "400 °C": {"log10_of_the_rate_per_s": {"ωB97M-V": 3.8, "PBE0-D3(BJ)": 4.5, "r²SCAN-D4": 6.6, "ωB97M(2)": 5.3}, "spread_across_methods_in_powers_of_ten": 2.8, "in_ωB97M-V": {"set_by": "the saddle", "ΔH_kJ_per_mol": 114, "log10_of_the_prefactor_of_exp(−ΔH/RT)_per_s": 12.7}}}, "species": [{"species": "Mo(NEtMe)4", "name": "tetrakis(ethylmethylamido)molybdenum", "formula": "C12H32MoN4", "spin": "singlet", "spins_tried": ["singlet", "triplet"], "starts_relaxed": {"by the learned potential": 118, "by DFT, until clearly higher": 4}, "in_PBE0-D3(BJ)": {"bonds_to_the_centre": [{"ligand": "NEtMe", "count": 4, "distances_Å": {"Mo–N": 1.934}, "bond_order": 0.99, "relaxed_force_constant_N_per_m": 341, "ligand's_intrinsic_charge_e": -0.28}], "angles_degrees": {"N–Mo–N": [107, 110, 111]}, "centre's_charge_e": {"intrinsic": 1.11, "Bader": 1.9}, "dipole_moment_D": 0.0, "highest_filled_level_eV": -3.94, "orbital_gap_eV": 3.57, "zero_point_energy_kJ_per_mol": 1156.5, "entropy_at_298_K_J_per_mol_K": 692, "strongest_harmonic_infrared_bands_[cm⁻¹,km/mol]": [[609, 163], [1012, 252], [2967, 149], [2976, 582], [3125, 239]], "atoms_Å": "Mo 0.000 0.000 0.000; C 2.932 -0.782 2.725; C 1.923 -1.412 1.776; N 1.732 -0.664 0.548; C 2.832 -0.800 -0.380; H 2.621 0.228 2.998; H 3.923 -0.720 2.273; H 3.022 -1.372 3.639; H 0.956 -1.484 2.284; H 2.234 -2.442 1.546; H 3.057 -1.855 -0.597; H 2.588 -0.305 -1.321; H 3.753 -0.341 0.001; C -0.522 0.925 3.936; C -0.361 1.504 2.538; N -0.990 0.708 1.503; C -2.431 0.823 1.488; H -0.013 1.551 4.673; H -0.095 -0.078 3.985; H -1.572 0.861 4.225; H -0.761 2.530 2.521; H 0.706 1.581 2.307; H -2.839 0.288 0.628; H -2.890 0.391 2.386; H -2.757 1.871 1.424; C -1.981 -1.929 -3.006; C -0.729 -1.932 -2.142; N -0.959 -1.486 -0.782; C -1.650 -2.464 0.029; H -2.413 -0.927 -3.049; H -1.748 -2.245 -4.025; H -2.740 -2.608 -2.614; H 0.015 -1.269 -2.594; H -0.290 -2.942 -2.141; H -1.143 -3.440 0.015; H -1.698 -2.123 1.065; H -2.682 -2.626 -0.307; C -0.429 1.786 -3.648; C -0.838 1.839 -2.184; N 0.215 1.442 -1.271; C 1.252 2.440 -1.128; H -0.111 0.777 -3.920; H -1.264 2.067 -4.293; H 0.396 2.468 -3.860; H -1.691 1.170 -2.030; H -1.188 2.854 -1.941; H 1.828 2.574 -2.052; H 1.956 2.138 -0.350; H 0.840 3.422 -0.853"}}, {"species": "MoH(NEtMe)3", "name": "tris(ethylmethylamido)hydridomolybdenum", "formula": "C9H25MoN3", "spin": "triplet", "⟨S²⟩_in_ωB97M-V": 2.012, "spins_tried": ["singlet", "triplet"], "electronic_energies_of_other_low_spins_over_this_one_kJ_per_mol": {"singlet": {"ωB97M-V": 2.9, "PBE0-D3(BJ)": 13.3, "r²SCAN-D4": 15.1, "ωB97M(2)": -11.2}}, "starts_relaxed": {"by the learned potential": 102, "by DFT, until clearly higher": 4}, "in_PBE0-D3(BJ)": {"bonds_to_the_centre": [{"ligand": "H", "count": 1, "distances_Å": {"Mo–H": 1.684}, "bond_order": 0.9, "relaxed_force_constant_N_per_m": 210, "ligand's_intrinsic_charge_e": -0.19}, {"ligand": "NEtMe", "count": 2, "distances_Å": {"Mo–N": 1.961}, "bond_order": 0.89, "relaxed_force_constant_N_per_m": 312, "ligand's_intrinsic_charge_e": -0.32}, {"ligand": "NEtMe", "count": 1, "distances_Å": {"Mo–N": 1.95}, "bond_order": 0.91, "relaxed_force_constant_N_per_m": 323, "ligand's_intrinsic_charge_e": -0.3}], "angles_degrees": {"H–Mo–N": [94, 97, 98], "N–Mo–N": [117, 119, 120]}, "centre's_charge_e": {"intrinsic": 1.13, "Bader": 1.82}, "centre's_intrinsic_spin_population": 2.04, "dipole_moment_D": 1.93, "highest_filled_level_eV": -5.29, "orbital_gap_eV": 4.27, "zero_point_energy_kJ_per_mol": 882.0, "entropy_at_298_K_J_per_mol_K": 614, "strongest_harmonic_infrared_bands_[cm⁻¹,km/mol]": [[898, 145], [1255, 139], [1901, 163], [2956, 182], [2973, 545]], "atoms_Å": "Mo 0.000 0.000 0.000; H -0.191 -1.045 1.306; C 1.390 0.414 -2.830; C 2.271 -0.457 -1.960; N 1.706 -0.712 -0.656; C 2.575 -1.542 0.145; H 1.251 1.405 -2.386; H 1.845 0.565 -3.810; H 0.408 -0.041 -2.980; H 2.455 -1.412 -2.475; H 3.257 0.020 -1.850; H 3.559 -1.071 0.285; H 2.140 -1.717 1.128; H 2.746 -2.519 -0.331; C 2.087 3.058 1.120; C 0.693 2.782 0.578; N 0.070 1.594 1.122; C -0.359 1.733 2.493; H 2.074 3.219 2.199; H 2.744 2.212 0.910; H 2.512 3.952 0.656; H 0.043 3.653 0.754; H 0.756 2.680 -0.512; H 0.479 1.894 3.182; H -0.880 0.833 2.813; H -1.046 2.585 2.603; C -2.041 1.834 -1.715; C -2.487 0.387 -1.729; N -1.655 -0.487 -0.936; C -2.177 -1.834 -0.909; H -2.722 2.445 -2.308; H -2.022 2.229 -0.697; H -1.043 1.951 -2.146; H -2.519 0.025 -2.770; H -3.523 0.331 -1.363; H -1.536 -2.483 -0.312; H -3.186 -1.865 -0.474; H -2.242 -2.257 -1.922"}}, {"species": "MeN=CHMe", "name": "N-methylethanimine", "formula": "C3H7N", "smiles": "CC=NC", "spin": "singlet"}], "notes_on_the_results": {"doubts": ["The methods disagree on the spin of MoH(NEtMe)3: the singlet is lower in ωB97M(2). Every value is for the triplet."]}, "run_times": ["search over shapes, conformers and spins, with the learned potential OrbMol-v2, 3 runs (11 to 49 atoms): 27 to 2,900 s each on 4 vCPUs (AMD EPYC).", "PBE0-D3(BJ) relaxations and vibrations, in the DFT code (49 atoms): 1,262 s on 32 vCPUs (AMD EPYC).", "single points in four functionals, with PBE0's charges and bond orders, in the DFT code, 2 runs (49 atoms): 732 to 825 s each on 32 vCPUs (AMD EPYC).", "PBE0-D3(BJ) relaxations and vibrations, in the DFT code (38 atoms): 3,133 s on 16 vCPUs (AMD EPYC).", "single points in four functionals, with PBE0's charges and bond orders, in the DFT code, 2 runs (38 atoms): 320 to 1,417 s each on 16 vCPUs (AMD EPYC).", "PBE0-D3(BJ) relaxations and vibrations, in the DFT code (11 atoms): 15 s on 4 vCPUs (AMD EPYC).", "single points in four functionals, with PBE0's charges and bond orders, in the DFT code (11 atoms): 34 s on 4 vCPUs (AMD EPYC).", "PBE0 single points without and with spin–orbit coupling, in the DFT code, 3 runs (38 to 49 atoms): 91 to 212 s each on 16 vCPUs (AMD EPYC).", "PBE0 single points without and with spin–orbit coupling, in the DFT code (11 atoms): 4 s on 4 vCPUs (AMD EPYC).", "search for the saddle point, with the learned potential OrbMol-v2 (49 atoms): 4,628 s on 4 vCPUs (AMD EPYC).", "PBE0-D3(BJ) saddle search and vibrations, in the DFT code (49 atoms): 650 s on 32 vCPUs (AMD EPYC)."]}